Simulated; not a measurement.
{"material": "amorphous Ti₀.₉Ba₀.₁O₁.₉ on GaN", "family": "amorphous insulators on GaN and silicon carbide", "design": {"channel": "GaN", "host": "Ti", "guest": "Ba", "share": 0.1, "nitrogen": 0}, "what": "one periodic stack of amorphous Ti₀.₉Ba₀.₁O₁.₉ and GaN(0001), with two interfaces", "formula": "Ba4Ga120Ti34H18N120O81", "method": "Quenched from the melt with the learned potential PET-MAD, and partly relaxed in r²SCAN with the channel's inner planes held. The barriers use this stack's line-up, HSE06 edges for the channel, and dielectric-dependent PBE0 edges for the vibrating glass. The channel is two mirrored halves, whose backs are capped with hydrogen and face each other across a gap.", "check_against_measurements": {"summary": "Barriers for holes were compared with 18 photoemission values from three groups, mostly of simple oxides on GaN. A change of insulator within one group's values was 0.63 eV off, against 1.03 eV for predicting no change, but among the metal oxides alone it was hardly better than predicting no change. Barriers for electrons failed the same check (1.6 eV off, no better than no change), and oxynitrides, the interface's own dipole and the other properties are unchecked.", "properties": {"barrier for holes": {"bar": "missed, with an error in a change of 0.63 eV, where 0.5 was allowed and predicting no change gives 1.03", "least_change_taken_as_resolved": "0.65 eV"}}, "failed": {"barrier for electrons": "an error in a change of 1.63 eV, against a bar of 0.50 and 1.60 for predicting no change"}}, "known_limit": "Against 12 measured cases on GaN and SiC, ten of this method's conduction edges were within about 0.8 eV, as often high as low. MgO's was about 3 eV too low, and that of an oxide of Al and Ti 1.5 eV too high. So a change in the barrier for electrons between insulators was no better than predicting none.", "caveats": ["By our own rule, a cell is partly crystallised if its cations' strongest Bragg peak is over half a perfect crystal's. Glassy ones have 0.15 to 0.4 of it, and some lie between.", "The hybrid's gaps of these glasses can miss those of real films by about 2 eV either way. Silica's is 9.9 eV against a measured 8.9 (Afanas'ev and Stesmans, 2000), and MgO's barriers on GaN are 2.3 eV for holes and 0.1 for electrons, against a measured 1.2 and 2.8 (Supardan and colleagues, 2019)."], "against_photoemission": "This very pair wasn't compared. In the check's TiO₂ on GaN, the insulator's conduction edge over the channel's valence edge is 0.53 eV above one group's measured value, and the barrier for holes is 0.34 eV above one group's measured value. This design may miss by another amount.", "quench_ps": 13.8, "partly_crystallised": false, "strongest_bragg_peak_of_the_cations": 0.194, "barriers_ev": {"electrons": 0.959, "holes": 0.728}, "r2scan_gap_at_one_k_point_ev": 2.06, "largest_force_left_ev_angstrom": 0.048, "structure_from_learned_potential": {"lattice_angstrom": [[9.567, 5.524, 0.0], [-9.567, 5.524, 0.0], [0.0, 0.0, 48.242]], "sites_fractional": [["Ga", 0.0012, 0.4999, 0.5807], ["Ga", 0.1673, 0.831, 0.5806], ["Ga", 0.0054, 0.9965, 0.5814], ["Ga", 0.1658, 0.3333, 0.5812], ["Ga", 0.3379, 0.6661, 0.5803], ["Ga", 0.3383, 0.1691, 0.5792], ["Ga", 0.4968, 0.4951, 0.5813], ["Ga", 0.6699, 0.8338, 0.5829], ["Ga", 0.5056, 0.0017, 0.5822], ["Ga", 0.6678, 0.3319, 0.5829], ["Ga", 0.8319, 0.6665, 0.583], ["Ga", 0.8374, 0.169, 0.5834], ["N", 0.1695, 0.6662, 0.5676], ["N", 0.3367, 0.9995, 0.5684], ["N", 0.1688, 0.1677, 0.5679], ["N", 0.3321, 0.4978, 0.5676], ["N", 0.5045, 0.8347, 0.5688], ["N", 0.5051, 0.3337, 0.5676], ["N", 0.6635, 0.6639, 0.5689], ["N", 0.8388, 0.0021, 0.5699], ["N", 0.6721, 0.1681, 0.5682], ["N", 0.8335, 0.5002, 0.5694], ["N", 0.999, 0.8271, 0.5675], ["N", 0.0004, 0.3327, 0.5682], ["Ga", 0.167, 0.6665, 0.5275], ["Ga", 0.3342, 0.9996, 0.5278], ["Ga", 0.1665, 0.1668, 0.5276], ["Ga", 0.3331, 0.4994, 0.5275], ["Ga", 0.5012, 0.8339, 0.5281], ["Ga", 0.5015, 0.3338, 0.5275], ["Ga", 0.6664, 0.6664, 0.5284], ["Ga", 0.834, 0.0007, 0.5287], ["Ga", 0.6679, 0.1674, 0.5282], ["Ga", 0.8329, 0.5002, 0.5285], ["Ga", 0.9994, 0.8319, 0.5276], ["Ga", 0.9996, 0.3327, 0.5279], ["N", 0.0, 0.5, 0.5145], ["N", 0.1667, 0.8333, 0.5145], ["N", 0.0, 0.0, 0.5145], ["N", 0.1667, 0.3333, 0.5145], ["N", 0.3333, 0.6667, 0.5145], ["N", 0.3333, 0.1667, 0.5145], ["N", 0.5, 0.5, 0.5145], ["N", 0.6667, 0.8333, 0.5145], ["N", 0.5, 0.0, 0.5145], ["N", 0.6667, 0.3333, 0.5145], ["N", 0.8333, 0.6667, 0.5145], ["N", 0.8333, 0.1667, 0.5145], ["Ga", 0.0, 0.5, 0.4739], ["Ga", 0.1667, 0.8333, 0.4739], ["Ga", 0.0, 0.0, 0.4739], ["Ga", 0.1667, 0.3333, 0.4739], ["Ga", 0.3333, 0.6667, 0.4739], ["Ga", 0.3333, 0.1667, 0.4739], ["Ga", 0.5, 0.5, 0.4739], ["Ga", 0.6667, 0.8333, 0.4739], ["Ga", 0.5, 0.0, 0.4739], ["Ga", 0.6667, 0.3333, 0.4739], ["Ga", 0.8333, 0.6667, 0.4739], ["Ga", 0.8333, 0.1667, 0.4739], ["N", 0.1667, 0.6667, 0.4607], ["N", 0.3333, 1.0, 0.4607], ["N", 0.1667, 0.1667, 0.4607], ["N", 0.3333, 0.5, 0.4607], ["N", 0.5, 0.8333, 0.4607], ["N", 0.5, 0.3333, 0.4607], ["N", 0.6667, 0.6667, 0.4607], ["N", 0.8333, 1.0, 0.4607], ["N", 0.6667, 0.1667, 0.4607], ["N", 0.8333, 0.5, 0.4607], ["N", 0.0, 0.8333, 0.4607], ["N", 1.0, 0.3333, 0.4607], ["Ga", 0.1667, 0.6667, 0.4201], ["Ga", 0.3333, 1.0, 0.4201], ["Ga", 0.1667, 0.1667, 0.4201], ["Ga", 0.3333, 0.5, 0.4201], ["Ga", 0.5, 0.8333, 0.4201], ["Ga", 0.5, 0.3333, 0.4201], ["Ga", 0.6667, 0.6667, 0.4201], ["Ga", 0.8333, 1.0, 0.4201], ["Ga", 0.6667, 0.1667, 0.4201], ["Ga", 0.8333, 0.5, 0.4201], ["Ga", 0.0, 0.8333, 0.4201], ["Ga", 1.0, 0.3333, 0.4201], ["N", 0.0, 0.5, 0.4068], ["N", 0.1667, 0.8333, 0.4068], ["N", 0.0, 0.0, 0.4068], ["N", 0.1667, 0.3333, 0.4068], ["N", 0.3333, 0.6667, 0.4068], ["N", 0.3333, 0.1667, 0.4068], ["N", 0.5, 0.5, 0.4068], ["N", 0.6667, 0.8333, 0.4068], ["N", 0.5, 0.0, 0.4068], ["N", 0.6667, 0.3333, 0.4068], ["N", 0.8333, 0.6667, 0.4068], ["N", 0.8333, 0.1667, 0.4068], ["Ga", 0.0, 0.5, 0.3663], ["Ga", 0.1667, 0.8333, 0.3663], ["Ga", 0.0, 0.0, 0.3663], ["Ga", 0.1667, 0.3333, 0.3663], ["Ga", 0.3333, 0.6667, 0.3663], ["Ga", 0.3333, 0.1667, 0.3663], ["Ga", 0.5, 0.5, 0.3663], ["Ga", 0.6667, 0.8333, 0.3663], ["Ga", 0.5, 0.0, 0.3663], ["Ga", 0.6667, 0.3333, 0.3663], ["Ga", 0.8333, 0.6667, 0.3663], ["Ga", 0.8333, 0.1667, 0.3663], ["N", 0.1667, 0.6667, 0.353], ["N", 0.3333, 1.0, 0.353], ["N", 0.1667, 0.1667, 0.353], ["N", 0.3333, 0.5, 0.353], ["N", 0.5, 0.8333, 0.353], ["N", 0.5, 0.3333, 0.353], ["N", 0.6667, 0.6667, 0.353], ["N", 0.8333, 1.0, 0.353], ["N", 0.6667, 0.1667, 0.353], ["N", 0.8333, 0.5, 0.353], ["N", 0.0, 0.8333, 0.353], ["N", 1.0, 0.3333, 0.353], ["H", 0.3333, 1.0, 0.3318], ["H", 0.1667, 0.1667, 0.3318], ["H", 0.3333, 0.5, 0.3318], ["H", 0.5, 0.8333, 0.3318], ["H", 0.6667, 0.6667, 0.3318], ["H", 0.6667, 0.1667, 0.3318], ["H", 0.8333, 0.5, 0.3318], ["H", 0.0, 0.8333, 0.3318], ["H", 1.0, 0.3333, 0.3318], ["Ga", 0.0033, 0.4988, 0.9989], ["Ga", 0.1665, 0.8292, 0.001], ["Ga", 0.9959, 0.9996, 0.9972], ["Ga", 0.1661, 0.33, 0.0005], ["Ga", 0.3349, 0.6662, 0.9995], ["Ga", 0.3317, 0.1628, 0.0009], ["Ga", 0.4966, 0.499, 0.0019], ["Ga", 0.6692, 0.8326, 0.9989], ["Ga", 0.504, 0.0005, 0.0004], ["Ga", 0.667, 0.3317, 0.0012], ["Ga", 0.8322, 0.665, 0.0067], ["Ga", 0.8345, 0.1689, 0.0003], ["N", 0.168, 0.6655, 0.0138], ["N", 0.3354, 0.9985, 0.0134], ["N", 0.1642, 0.1608, 0.0125], ["N", 0.3318, 0.4989, 0.0143], ["N", 0.5027, 0.8328, 0.0124], ["N", 0.498, 0.3306, 0.0139], ["N", 0.6655, 0.6651, 0.0142], ["N", 0.8327, 0.0004, 0.0129], ["N", 0.6664, 0.1665, 0.0141], ["N", 0.8357, 0.4991, 0.0132], ["N", 0.9993, 0.8342, 0.0127], ["N", 0.9998, 0.332, 0.0139], ["Ga", 0.1671, 0.666, 0.0538], ["Ga", 0.3343, 0.0002, 0.0539], ["Ga", 0.1661, 0.1659, 0.0534], ["Ga", 0.3324, 0.4999, 0.0541], ["Ga", 0.5002, 0.833, 0.0533], ["Ga", 0.4995, 0.3327, 0.0541], ["Ga", 0.6651, 0.6669, 0.0548], ["Ga", 0.8336, 0.0004, 0.0533], ["Ga", 0.6667, 0.1661, 0.0542], ["Ga", 0.8343, 0.4984, 0.0545], ["Ga", 0.0018, 0.8358, 0.0541], ["Ga", 0.9999, 0.3331, 0.0538], ["N", 0.0, 0.5, 0.0671], ["N", 0.1667, 0.8333, 0.0671], ["N", 0.0, 0.0, 0.0671], ["N", 0.1667, 0.3333, 0.0671], ["N", 0.3333, 0.6667, 0.0671], ["N", 0.3333, 0.1667, 0.0671], ["N", 0.5, 0.5, 0.0671], ["N", 0.6667, 0.8333, 0.0671], ["N", 0.5, 0.0, 0.0671], ["N", 0.6667, 0.3333, 0.0671], ["N", 0.8333, 0.6667, 0.0671], ["N", 0.8333, 0.1667, 0.0671], ["Ga", 0.0, 0.5, 0.1077], ["Ga", 0.1667, 0.8333, 0.1077], ["Ga", 0.0, 0.0, 0.1077], ["Ga", 0.1667, 0.3333, 0.1077], ["Ga", 0.3333, 0.6667, 0.1077], ["Ga", 0.3333, 0.1667, 0.1077], ["Ga", 0.5, 0.5, 0.1077], ["Ga", 0.6667, 0.8333, 0.1077], ["Ga", 0.5, 0.0, 0.1077], ["Ga", 0.6667, 0.3333, 0.1077], ["Ga", 0.8333, 0.6667, 0.1077], ["Ga", 0.8333, 0.1667, 0.1077], ["N", 0.1667, 0.6667, 0.1209], ["N", 0.3333, 1.0, 0.1209], ["N", 0.1667, 0.1667, 0.1209], ["N", 0.3333, 0.5, 0.1209], ["N", 0.5, 0.8333, 0.1209], ["N", 0.5, 0.3333, 0.1209], ["N", 0.6667, 0.6667, 0.1209], ["N", 0.8333, 1.0, 0.1209], ["N", 0.6667, 0.1667, 0.1209], ["N", 0.8333, 0.5, 0.1209], ["N", 0.0, 0.8333, 0.1209], ["N", 1.0, 0.3333, 0.1209], ["Ga", 0.1667, 0.6667, 0.1615], ["Ga", 0.3333, 1.0, 0.1615], ["Ga", 0.1667, 0.1667, 0.1615], ["Ga", 0.3333, 0.5, 0.1615], ["Ga", 0.5, 0.8333, 0.1615], ["Ga", 0.5, 0.3333, 0.1615], ["Ga", 0.6667, 0.6667, 0.1615], ["Ga", 0.8333, 1.0, 0.1615], ["Ga", 0.6667, 0.1667, 0.1615], ["Ga", 0.8333, 0.5, 0.1615], ["Ga", 0.0, 0.8333, 0.1615], ["Ga", 1.0, 0.3333, 0.1615], ["N", 0.0, 0.5, 0.1748], ["N", 0.1667, 0.8333, 0.1748], ["N", 0.0, 0.0, 0.1748], ["N", 0.1667, 0.3333, 0.1748], ["N", 0.3333, 0.6667, 0.1748], ["N", 0.3333, 0.1667, 0.1748], ["N", 0.5, 0.5, 0.1748], ["N", 0.6667, 0.8333, 0.1748], ["N", 0.5, 0.0, 0.1748], ["N", 0.6667, 0.3333, 0.1748], ["N", 0.8333, 0.6667, 0.1748], ["N", 0.8333, 0.1667, 0.1748], ["Ga", 0.0, 0.5, 0.2153], ["Ga", 0.1667, 0.8333, 0.2153], ["Ga", 0.0, 0.0, 0.2153], ["Ga", 0.1667, 0.3333, 0.2153], ["Ga", 0.3333, 0.6667, 0.2153], ["Ga", 0.3333, 0.1667, 0.2153], ["Ga", 0.5, 0.5, 0.2153], ["Ga", 0.6667, 0.8333, 0.2153], ["Ga", 0.5, 0.0, 0.2153], ["Ga", 0.6667, 0.3333, 0.2153], ["Ga", 0.8333, 0.6667, 0.2153], ["Ga", 0.8333, 0.1667, 0.2153], ["N", 0.1667, 0.6667, 0.2286], ["N", 0.3333, 1.0, 0.2286], ["N", 0.1667, 0.1667, 0.2286], ["N", 0.3333, 0.5, 0.2286], ["N", 0.5, 0.8333, 0.2286], ["N", 0.5, 0.3333, 0.2286], ["N", 0.6667, 0.6667, 0.2286], ["N", 0.8333, 1.0, 0.2286], ["N", 0.6667, 0.1667, 0.2286], ["N", 0.8333, 0.5, 0.2286], ["N", 0.0, 0.8333, 0.2286], ["N", 1.0, 0.3333, 0.2286], ["H", 0.3333, 1.0, 0.2498], ["H", 0.1667, 0.1667, 0.2498], ["H", 0.3333, 0.5, 0.2498], ["H", 0.5, 0.8333, 0.2498], ["H", 0.6667, 0.6667, 0.2498], ["H", 0.6667, 0.1667, 0.2498], ["H", 0.8333, 0.5, 0.2498], ["H", 0.0, 0.8333, 0.2498], ["H", 1.0, 0.3333, 0.2498], ["O", 0.3617, 0.4181, 0.669], ["O", 0.3495, 0.1622, 0.9606], ["O", 0.7398, 0.5628, 0.672], ["Ti", 0.3764, 0.6109, 0.6676], ["Ba", 0.4865, 0.6713, 0.9107], ["Ti", 0.9541, 0.7187, 0.8259], ["O", 0.2635, 0.58, 0.8621], ["O", 0.0612, 0.6907, 0.6682], ["Ti", 0.5974, 0.7891, 0.8395], ["O", 0.3348, 0.1664, 0.6184], ["O", 0.6619, 0.4409, 0.8659], ["O", 0.5054, 0.0078, 0.9605], ["Ti", 0.3175, 0.5129, 0.8373], ["Ti", 0.5086, 0.7121, 0.7823], ["O", 0.3123, 0.9489, 0.7851], ["O", 0.5342, 0.8539, 0.8647], ["O", 0.813, 0.6722, 0.6207], ["Ti", 0.2444, 0.0968, 0.7264], ["O", 0.9352, 0.4337, 0.7738], ["O", 0.18, 0.8467, 0.9636], ["O", 0.5253, 0.5904, 0.8497], ["O", 0.9872, 0.7699, 0.8623], ["O", 0.6347, 0.6895, 0.7604], ["O", 0.2313, 0.0141, 0.8331], ["Ti", 0.8233, 0.9112, 0.9355], ["O", 0.0936, 0.4415, 0.7217], ["O", 0.4847, 0.3612, 0.9132], ["Ba", 0.2929, 0.8424, 0.8607], ["Ti", 0.2673, 0.3493, 0.7771], ["Ti", 0.2497, 0.5932, 0.7318], ["O", 0.4396, 0.4399, 0.6172], ["O", 0.2018, 0.6755, 0.7667], ["O", 0.89, 0.5333, 0.716], ["Ti", 0.1751, 0.4926, 0.9484], ["O", 0.3346, 0.6476, 0.9618], ["O", 0.6537, 0.3373, 0.9634], ["Ti", 0.551, 0.4941, 0.757], ["Ti", 0.5553, 0.1709, 0.7042], ["Ti", 0.8882, 0.5376, 0.6783], ["O", 0.9324, 0.073, 0.7173], ["O", 0.2828, 0.329, 0.8535], ["O", 0.8058, 0.1801, 0.9632], ["Ti", 0.6739, 0.1112, 0.9376], ["O", 0.0973, 0.2598, 0.7593], ["Ba", 0.1856, 0.2319, 0.9086], ["O", 0.6926, 0.4591, 0.7621], ["O", 0.5175, 0.2984, 0.6913], ["O", 0.8742, 0.3782, 0.6648], ["O", 0.9721, 0.9942, 0.9596], ["O", 0.6169, 0.1206, 0.6752], ["O", 0.1481, 0.3126, 0.6205], ["O", 0.2153, 0.4759, 0.9142], ["O", 0.3747, 0.6213, 0.7037], ["Ti", 0.2981, 0.3095, 0.6373], ["O", 0.776, 0.8397, 0.8543], ["O", 0.1492, 0.0275, 0.7574], ["O", 0.0246, 0.5023, 0.9619], ["Ti", 0.0658, 0.2566, 0.7213], ["O", 0.392, 0.0464, 0.7279], ["O", 0.6999, 0.2477, 0.7297], ["O", 0.5489, 0.0261, 0.6192], ["O", 0.6607, 0.3112, 0.6209], ["Ti", 0.6044, 0.4891, 0.8335], ["Ti", 0.2267, 0.8253, 0.6849], ["O", 0.3347, 0.5378, 0.7577], ["Ti", 0.5626, 0.2903, 0.8881], ["Ti", 0.2043, 0.0044, 0.6352], ["Ti", 0.1887, 0.0054, 0.7956], ["Ti", 0.7479, 0.7519, 0.6443], ["O", 0.7675, 0.7504, 0.9124], ["O", 0.6592, 0.8511, 0.8021], ["O", 0.2532, 0.7719, 0.7203], ["O", 0.3109, 0.9467, 0.9119], ["O", 0.5678, 0.6569, 0.6642], ["Ti", 0.0968, 0.5418, 0.7922], ["Ti", 0.0209, 0.0456, 0.6835], ["O", 0.7741, 0.5981, 0.8182], ["O", 0.0305, 0.5097, 0.6187], ["O", 0.205, 0.2277, 0.7109], ["O", 0.9644, 0.9936, 0.9012], ["Ti", 0.0096, 0.3379, 0.6482], ["O", 0.3322, 0.659, 0.6187], ["O", 0.6902, 0.8135, 0.9621], ["O", 0.503, 0.3092, 0.8225], ["O", 0.1735, 0.1269, 0.6585], ["O", 0.4719, 0.5031, 0.7945], ["O", 0.6399, 0.2114, 0.9107], ["O", 0.6945, 0.837, 0.6206], ["O", 0.8842, 0.8957, 0.6675], ["Ti", 0.3274, 0.98, 0.946], ["O", 0.4151, 0.6911, 0.8166], ["O", 0.166, 0.3336, 0.9629], ["O", 0.3785, 0.314, 0.7545], ["O", 0.7143, 0.9883, 0.9221], ["O", 0.0641, 0.6409, 0.8191], ["Ti", 0.8131, 0.4168, 0.7454], ["O", 0.3266, 0.7595, 0.666], ["Ti", 0.5519, 0.4834, 0.6841], ["Ti", 0.8801, 0.8349, 0.8817], ["Ti", 0.1851, 0.6593, 0.6345], ["O", 0.1136, 0.9602, 0.7044], ["O", 0.8494, 0.2013, 0.6226], ["Ti", 0.3319, 0.2096, 0.8382], ["O", 0.0053, 0.8621, 0.8008], ["O", 0.1725, 0.5025, 0.6593], ["O", 0.1937, 0.8277, 0.6193], ["O", 0.495, 0.4829, 0.9642], ["O", 0.4078, 0.1683, 0.8712], ["O", 0.3, 0.9854, 0.6675], ["O", 0.2354, 0.1978, 0.8023], ["Ba", 0.8624, 0.9242, 0.7627], ["Ti", 0.674, 0.175, 0.6378], ["O", 0.4759, 0.8381, 0.7593], ["Ti", 0.5054, 0.3414, 0.9498], ["Ti", 0.3408, 0.8753, 0.7539], ["O", 0.0507, 0.9684, 0.6164], ["O", 0.5593, 0.5258, 0.7186], ["O", 0.0131, 0.2264, 0.6748], ["O", 0.1808, 0.4431, 0.8065]]}, "structure_after_r2scan": {"lattice_angstrom": [[9.567, 5.524, 0.0], [-9.567, 5.524, 0.0], [0.0, 0.0, 48.242]], "sites_fractional": [["Ga", 0.9997, 0.4997, 0.5806], ["Ga", 0.1654, 0.8311, 0.5805], ["Ga", 0.0027, 0.9962, 0.581], ["Ga", 0.1641, 0.3329, 0.5812], ["Ga", 0.3358, 0.6661, 0.58], ["Ga", 0.3357, 0.1682, 0.5796], ["Ga", 0.4945, 0.4942, 0.5815], ["Ga", 0.6673, 0.8329, 0.5823], ["Ga", 0.504, 0.0013, 0.5821], ["Ga", 0.666, 0.3315, 0.5827], ["Ga", 0.8293, 0.6663, 0.5831], ["Ga", 0.8353, 0.1693, 0.5835], ["N", 0.1677, 0.6663, 0.5675], ["N", 0.3351, 0.9994, 0.5686], ["N", 0.1672, 0.1675, 0.5679], ["N", 0.3304, 0.4976, 0.5676], ["N", 0.5024, 0.8345, 0.5685], ["N", 0.5025, 0.3326, 0.5678], ["N", 0.6613, 0.663, 0.5687], ["N", 0.8364, 0.0022, 0.5698], ["N", 0.6705, 0.1679, 0.5682], ["N", 0.8319, 0.5001, 0.5695], ["N", 0.9972, 0.8269, 0.5675], ["N", 0.9988, 0.3325, 0.5682], ["Ga", 0.1667, 0.6666, 0.5275], ["Ga", 0.334, 0.9998, 0.5279], ["Ga", 0.1665, 0.1669, 0.5277], ["Ga", 0.3329, 0.4995, 0.5276], ["Ga", 0.5008, 0.834, 0.528], ["Ga", 0.5011, 0.3337, 0.5277], ["Ga", 0.666, 0.6662, 0.5283], ["Ga", 0.8337, 0.001, 0.5286], ["Ga", 0.6677, 0.1673, 0.5282], ["Ga", 0.8327, 0.5003, 0.5285], ["Ga", 0.9991, 0.8318, 0.5276], ["Ga", 0.9995, 0.3327, 0.5279], ["N", 0.0, 0.5, 0.5145], ["N", 0.1667, 0.8333, 0.5145], ["N", 0.0, 0.0, 0.5145], ["N", 0.1667, 0.3333, 0.5145], ["N", 0.3333, 0.6667, 0.5145], ["N", 0.3333, 0.1667, 0.5145], ["N", 0.5, 0.5, 0.5145], ["N", 0.6667, 0.8333, 0.5145], ["N", 0.5, 0.0, 0.5145], ["N", 0.6667, 0.3333, 0.5145], ["N", 0.8333, 0.6667, 0.5145], ["N", 0.8333, 0.1667, 0.5145], ["Ga", 0.0, 0.5, 0.4739], ["Ga", 0.1667, 0.8333, 0.4739], ["Ga", 0.0, 0.0, 0.4739], ["Ga", 0.1667, 0.3333, 0.4739], ["Ga", 0.3333, 0.6667, 0.4739], ["Ga", 0.3333, 0.1667, 0.4739], ["Ga", 0.5, 0.5, 0.4739], ["Ga", 0.6667, 0.8333, 0.4739], ["Ga", 0.5, 0.0, 0.4739], ["Ga", 0.6667, 0.3333, 0.4739], ["Ga", 0.8333, 0.6667, 0.4739], ["Ga", 0.8333, 0.1667, 0.4739], ["N", 0.1667, 0.6667, 0.4607], ["N", 0.3333, 1.0, 0.4607], ["N", 0.1667, 0.1667, 0.4607], ["N", 0.3333, 0.5, 0.4607], ["N", 0.5, 0.8333, 0.4607], ["N", 0.5, 0.3333, 0.4607], ["N", 0.6667, 0.6667, 0.4607], ["N", 0.8333, 1.0, 0.4607], ["N", 0.6667, 0.1667, 0.4607], ["N", 0.8333, 0.5, 0.4607], ["N", 0.0, 0.8333, 0.4607], ["N", 1.0, 0.3333, 0.4607], ["Ga", 0.1667, 0.6667, 0.4201], ["Ga", 0.3333, 1.0, 0.4201], ["Ga", 0.1667, 0.1667, 0.4201], ["Ga", 0.3333, 0.5, 0.4201], ["Ga", 0.5, 0.8333, 0.4201], ["Ga", 0.5, 0.3333, 0.4201], ["Ga", 0.6667, 0.6667, 0.4201], ["Ga", 0.8333, 1.0, 0.4201], ["Ga", 0.6667, 0.1667, 0.4201], ["Ga", 0.8333, 0.5, 0.4201], ["Ga", 0.0, 0.8333, 0.4201], ["Ga", 1.0, 0.3333, 0.4201], ["N", 0.0, 0.5, 0.4068], ["N", 0.1667, 0.8333, 0.4068], ["N", 0.0, 0.0, 0.4068], ["N", 0.1667, 0.3333, 0.4068], ["N", 0.3333, 0.6667, 0.4068], ["N", 0.3333, 0.1667, 0.4068], ["N", 0.5, 0.5, 0.4068], ["N", 0.6667, 0.8333, 0.4068], ["N", 0.5, 0.0, 0.4068], ["N", 0.6667, 0.3333, 0.4068], ["N", 0.8333, 0.6667, 0.4068], ["N", 0.8333, 0.1667, 0.4068], ["Ga", 0.0, 0.5, 0.3663], ["Ga", 0.1667, 0.8333, 0.3663], ["Ga", 0.0, 0.0, 0.3663], ["Ga", 0.1667, 0.3333, 0.3663], ["Ga", 0.3333, 0.6667, 0.3663], ["Ga", 0.3333, 0.1667, 0.3663], ["Ga", 0.5, 0.5, 0.3663], ["Ga", 0.6667, 0.8333, 0.3663], ["Ga", 0.5, 0.0, 0.3663], ["Ga", 0.6667, 0.3333, 0.3663], ["Ga", 0.8333, 0.6667, 0.3663], ["Ga", 0.8333, 0.1667, 0.3663], ["N", 0.1667, 0.6667, 0.353], ["N", 0.3333, 1.0, 0.353], ["N", 0.1667, 0.1667, 0.353], ["N", 0.3333, 0.5, 0.353], ["N", 0.5, 0.8333, 0.353], ["N", 0.5, 0.3333, 0.353], ["N", 0.6667, 0.6667, 0.353], ["N", 0.8333, 1.0, 0.353], ["N", 0.6667, 0.1667, 0.353], ["N", 0.8333, 0.5, 0.353], ["N", 0.0, 0.8333, 0.353], ["N", 1.0, 0.3333, 0.353], ["H", 0.3333, 1.0, 0.3318], ["H", 0.1667, 0.1667, 0.3318], ["H", 0.3333, 0.5, 0.3318], ["H", 0.5, 0.8333, 0.3318], ["H", 0.6667, 0.6667, 0.3318], ["H", 0.6667, 0.1667, 0.3318], ["H", 0.8333, 0.5, 0.3318], ["H", 0.0, 0.8333, 0.3318], ["H", 1.0, 0.3333, 0.3318], ["Ga", 0.0028, 0.5013, 0.9985], ["Ga", 0.1664, 0.8318, 0.0005], ["Ga", 0.9957, 0.0023, 0.9972], ["Ga", 0.1661, 0.3331, 0.9999], ["Ga", 0.3348, 0.6688, 0.9997], ["Ga", 0.332, 0.1664, 0.0006], ["Ga", 0.4976, 0.5021, 0.002], ["Ga", 0.6692, 0.8365, 0.9987], ["Ga", 0.5037, 0.0029, 0.9999], ["Ga", 0.6674, 0.3337, 0.0008], ["Ga", 0.8329, 0.6676, 0.0062], ["Ga", 0.834, 0.1715, 0.9994], ["N", 0.1676, 0.668, 0.0137], ["N", 0.3355, 0.0015, 0.0132], ["N", 0.1646, 0.1641, 0.0123], ["N", 0.3322, 0.5012, 0.0141], ["N", 0.5024, 0.8358, 0.0125], ["N", 0.4987, 0.3332, 0.0139], ["N", 0.6667, 0.669, 0.0138], ["N", 0.8331, 0.0036, 0.0129], ["N", 0.6664, 0.1683, 0.0138], ["N", 0.8354, 0.5012, 0.013], ["N", 0.9997, 0.8369, 0.0126], ["N", 0.9999, 0.3344, 0.0134], ["Ga", 0.1669, 0.6664, 0.0536], ["Ga", 0.3344, 0.0006, 0.0537], ["Ga", 0.166, 0.1664, 0.0532], ["Ga", 0.3322, 0.5, 0.054], ["Ga", 0.5002, 0.8336, 0.0533], ["Ga", 0.4995, 0.3328, 0.054], ["Ga", 0.6654, 0.6674, 0.0546], ["Ga", 0.8335, 0.001, 0.0531], ["Ga", 0.6668, 0.1662, 0.0539], ["Ga", 0.8343, 0.4987, 0.0542], ["Ga", 0.0018, 0.8361, 0.054], ["Ga", 0.9999, 0.3332, 0.0534], ["N", 0.0, 0.5, 0.0671], ["N", 0.1667, 0.8333, 0.0671], ["N", 0.0, 0.0, 0.0671], ["N", 0.1667, 0.3333, 0.0671], ["N", 0.3333, 0.6667, 0.0671], ["N", 0.3333, 0.1667, 0.0671], ["N", 0.5, 0.5, 0.0671], ["N", 0.6667, 0.8333, 0.0671], ["N", 0.5, 0.0, 0.0671], ["N", 0.6667, 0.3333, 0.0671], ["N", 0.8333, 0.6667, 0.0671], ["N", 0.8333, 0.1667, 0.0671], ["Ga", 0.0, 0.5, 0.1077], ["Ga", 0.1667, 0.8333, 0.1077], ["Ga", 0.0, 0.0, 0.1077], ["Ga", 0.1667, 0.3333, 0.1077], ["Ga", 0.3333, 0.6667, 0.1077], ["Ga", 0.3333, 0.1667, 0.1077], ["Ga", 0.5, 0.5, 0.1077], ["Ga", 0.6667, 0.8333, 0.1077], ["Ga", 0.5, 0.0, 0.1077], ["Ga", 0.6667, 0.3333, 0.1077], ["Ga", 0.8333, 0.6667, 0.1077], ["Ga", 0.8333, 0.1667, 0.1077], ["N", 0.1667, 0.6667, 0.1209], ["N", 0.3333, 1.0, 0.1209], ["N", 0.1667, 0.1667, 0.1209], ["N", 0.3333, 0.5, 0.1209], ["N", 0.5, 0.8333, 0.1209], ["N", 0.5, 0.3333, 0.1209], ["N", 0.6667, 0.6667, 0.1209], ["N", 0.8333, 1.0, 0.1209], ["N", 0.6667, 0.1667, 0.1209], ["N", 0.8333, 0.5, 0.1209], ["N", 0.0, 0.8333, 0.1209], ["N", 1.0, 0.3333, 0.1209], ["Ga", 0.1667, 0.6667, 0.1615], ["Ga", 0.3333, 1.0, 0.1615], ["Ga", 0.1667, 0.1667, 0.1615], ["Ga", 0.3333, 0.5, 0.1615], ["Ga", 0.5, 0.8333, 0.1615], ["Ga", 0.5, 0.3333, 0.1615], ["Ga", 0.6667, 0.6667, 0.1615], ["Ga", 0.8333, 1.0, 0.1615], ["Ga", 0.6667, 0.1667, 0.1615], ["Ga", 0.8333, 0.5, 0.1615], ["Ga", 0.0, 0.8333, 0.1615], ["Ga", 1.0, 0.3333, 0.1615], ["N", 0.0, 0.5, 0.1748], ["N", 0.1667, 0.8333, 0.1748], ["N", 0.0, 0.0, 0.1748], ["N", 0.1667, 0.3333, 0.1748], ["N", 0.3333, 0.6667, 0.1748], ["N", 0.3333, 0.1667, 0.1748], ["N", 0.5, 0.5, 0.1748], ["N", 0.6667, 0.8333, 0.1748], ["N", 0.5, 0.0, 0.1748], ["N", 0.6667, 0.3333, 0.1748], ["N", 0.8333, 0.6667, 0.1748], ["N", 0.8333, 0.1667, 0.1748], ["Ga", 0.0, 0.5, 0.2153], ["Ga", 0.1667, 0.8333, 0.2153], ["Ga", 0.0, 0.0, 0.2153], ["Ga", 0.1667, 0.3333, 0.2153], ["Ga", 0.3333, 0.6667, 0.2153], ["Ga", 0.3333, 0.1667, 0.2153], ["Ga", 0.5, 0.5, 0.2153], ["Ga", 0.6667, 0.8333, 0.2153], ["Ga", 0.5, 0.0, 0.2153], ["Ga", 0.6667, 0.3333, 0.2153], ["Ga", 0.8333, 0.6667, 0.2153], ["Ga", 0.8333, 0.1667, 0.2153], ["N", 0.1667, 0.6667, 0.2286], ["N", 0.3333, 1.0, 0.2286], ["N", 0.1667, 0.1667, 0.2286], ["N", 0.3333, 0.5, 0.2286], ["N", 0.5, 0.8333, 0.2286], ["N", 0.5, 0.3333, 0.2286], ["N", 0.6667, 0.6667, 0.2286], ["N", 0.8333, 1.0, 0.2286], ["N", 0.6667, 0.1667, 0.2286], ["N", 0.8333, 0.5, 0.2286], ["N", 0.0, 0.8333, 0.2286], ["N", 1.0, 0.3333, 0.2286], ["H", 0.3333, 1.0, 0.2498], ["H", 0.1667, 0.1667, 0.2498], ["H", 0.3333, 0.5, 0.2498], ["H", 0.5, 0.8333, 0.2498], ["H", 0.6667, 0.6667, 0.2498], ["H", 0.6667, 0.1667, 0.2498], ["H", 0.8333, 0.5, 0.2498], ["H", 0.0, 0.8333, 0.2498], ["H", 1.0, 0.3333, 0.2498], ["O", 0.3534, 0.4199, 0.6695], ["O", 0.3498, 0.1705, 0.9605], ["O", 0.7297, 0.5596, 0.672], ["Ti", 0.3686, 0.6125, 0.6685], ["Ba", 0.4914, 0.6898, 0.9146], ["Ti", 0.9291, 0.7249, 0.8261], ["O", 0.2168, 0.5778, 0.8609], ["O", 0.0514, 0.688, 0.6685], ["Ti", 0.5718, 0.7945, 0.8422], ["O", 0.3236, 0.1626, 0.6186], ["O", 0.6385, 0.4451, 0.8642], ["O", 0.5033, 0.0148, 0.9602], ["Ti", 0.2903, 0.5196, 0.8386], ["Ti", 0.4947, 0.7207, 0.7848], ["O", 0.2868, 0.9485, 0.7852], ["O", 0.5058, 0.8567, 0.8672], ["O", 0.8035, 0.6705, 0.6205], ["Ti", 0.2224, 0.0898, 0.7263], ["O", 0.9169, 0.4329, 0.7735], ["O", 0.1781, 0.8508, 0.9631], ["O", 0.499, 0.598, 0.8521], ["O", 0.9695, 0.7819, 0.8621], ["O", 0.6192, 0.7026, 0.7612], ["O", 0.2171, 0.021, 0.8332], ["Ti", 0.823, 0.9297, 0.9358], ["O", 0.0913, 0.4489, 0.7203], ["O", 0.4845, 0.3772, 0.9138], ["Ba", 0.2637, 0.8406, 0.8618], ["Ti", 0.2424, 0.3522, 0.7781], ["Ti", 0.2435, 0.5974, 0.7326], ["O", 0.4332, 0.4377, 0.6173], ["O", 0.1844, 0.6745, 0.767], ["O", 0.8775, 0.533, 0.7169], ["Ti", 0.1739, 0.5004, 0.9483], ["O", 0.3328, 0.655, 0.9619], ["O", 0.6541, 0.3362, 0.9629], ["Ti", 0.5362, 0.5071, 0.7579], ["Ti", 0.5393, 0.1703, 0.7044], ["Ti", 0.8784, 0.5368, 0.6792], ["O", 0.9197, 0.0789, 0.7166], ["O", 0.2588, 0.3373, 0.853], ["O", 0.8075, 0.1833, 0.9623], ["Ti", 0.6707, 0.1234, 0.9371], ["O", 0.0809, 0.2645, 0.7587], ["Ba", 0.1881, 0.2448, 0.908], ["O", 0.6774, 0.4702, 0.7626], ["O", 0.5023, 0.2972, 0.6909], ["O", 0.8677, 0.3803, 0.6648], ["O", 0.9724, 0.9996, 0.9596], ["O", 0.6052, 0.1237, 0.6754], ["O", 0.144, 0.3146, 0.6203], ["O", 0.2188, 0.4906, 0.9141], ["O", 0.3696, 0.6278, 0.7045], ["Ti", 0.2914, 0.3102, 0.6377], ["O", 0.7522, 0.848, 0.8569], ["O", 0.1281, 0.0316, 0.7577], ["O", 0.0205, 0.5067, 0.9613], ["Ti", 0.0569, 0.2615, 0.72], ["O", 0.3735, 0.0457, 0.7278], ["O", 0.681, 0.2504, 0.7303], ["O", 0.5449, 0.0252, 0.6192], ["O", 0.6544, 0.3096, 0.6206], ["Ti", 0.5738, 0.5, 0.8319], ["Ti", 0.2168, 0.8214, 0.6851], ["O", 0.3277, 0.5441, 0.7591], ["Ti", 0.5504, 0.301, 0.8874], ["Ti", 0.1905, 0.0032, 0.6358], ["Ti", 0.1671, 0.01, 0.7962], ["Ti", 0.7372, 0.7507, 0.6438], ["O", 0.7681, 0.7674, 0.914], ["O", 0.6409, 0.8579, 0.8047], ["O", 0.2429, 0.7722, 0.7208], ["O", 0.3079, 0.9576, 0.912], ["O", 0.5592, 0.6556, 0.664], ["Ti", 0.0748, 0.5456, 0.7925], ["Ti", 0.0057, 0.0463, 0.6832], ["O", 0.7486, 0.6104, 0.8182], ["O", 0.0266, 0.5092, 0.6186], ["O", 0.1972, 0.2309, 0.7114], ["O", 0.9551, 0.0121, 0.9011], ["Ti", 0.0022, 0.3423, 0.6479], ["O", 0.327, 0.6626, 0.6182], ["O", 0.6836, 0.8278, 0.9615], ["O", 0.4763, 0.3147, 0.822], ["O", 0.1609, 0.1268, 0.6587], ["O", 0.4708, 0.5245, 0.798], ["O", 0.6281, 0.2201, 0.9104], ["O", 0.6831, 0.834, 0.62], ["O", 0.8721, 0.8969, 0.6665], ["Ti", 0.3256, 0.9881, 0.9462], ["O", 0.3935, 0.6996, 0.8185], ["O", 0.1697, 0.3425, 0.9622], ["O", 0.3675, 0.3289, 0.7576], ["O", 0.705, 0.9991, 0.9208], ["O", 0.0378, 0.6468, 0.8181], ["Ti", 0.792, 0.4195, 0.7463], ["O", 0.3202, 0.7623, 0.6658], ["Ti", 0.5434, 0.4848, 0.6846], ["Ti", 0.8687, 0.8506, 0.8822], ["Ti", 0.1808, 0.6616, 0.6344], ["O", 0.091, 0.9573, 0.7045], ["O", 0.8445, 0.2039, 0.6225], ["Ti", 0.31, 0.2165, 0.8386], ["O", 0.9824, 0.871, 0.8017], ["O", 0.1677, 0.5055, 0.6592], ["O", 0.1848, 0.827, 0.6193], ["O", 0.5026, 0.4914, 0.9643], ["O", 0.3836, 0.1842, 0.8728], ["O", 0.2834, 0.9825, 0.6683], ["O", 0.2075, 0.1996, 0.8028], ["Ba", 0.8436, 0.9451, 0.7646], ["Ti", 0.6666, 0.1742, 0.638], ["O", 0.4608, 0.8457, 0.7612], ["Ti", 0.5083, 0.3478, 0.9497], ["Ti", 0.3226, 0.8762, 0.7549], ["O", 0.0389, 0.9664, 0.6164], ["O", 0.549, 0.5286, 0.7191], ["O", 0.0081, 0.2323, 0.6748], ["O", 0.1639, 0.4495, 0.8058]]}, "definitions": "The barrier for holes is the channel's valence edge less the insulator's, and that for electrons is the insulator's conduction edge less the channel's. By our own rule, the glass's valence edge passes over one filled level for every 20 anions, which in oxides usually puts it 0.2 to 0.7 eV under the highest, and with nitrogen can put it further. Its conduction edge passes over up to as many empty levels that are spread over fewer than ten atoms.", "run_times": ["r²SCAN and HSE06 on the channel's crystal (4 atoms): 11 s on 16 vCPUs (Intel Xeon).", "melt, quench and vibrations of the glass with PET-MAD, 6 runs (104 atoms): 727 to 1,885 s each on 4 vCPUs (AMD EPYC, Intel Xeon).", "r²SCAN relaxation of the glass in the DFT code, 6 runs (104 atoms): 134 to 564 s each on 16 vCPUs (AMD EPYC, Intel Xeon).", "levels of the glass in the DFT code, once with HSE06 and twice with dielectric-dependent PBE0, 6 runs (104 atoms): 383 to 716 s each on 16 vCPUs (AMD EPYC, Intel Xeon).", "melt and quench of the insulator on the channel with PET-MAD, 10 runs (287 atoms): 811 to 1,988 s each on 16 vCPUs (AMD EPYC, Intel Xeon).", "r²SCAN relaxation of the stack in the DFT code, 10 runs (377 atoms): 428 to 2,160 s each on 16 vCPUs (AMD EPYC, Intel Xeon)."]}